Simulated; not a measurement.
{"formula": "Ti3RhSi3", "space_group": "Cmcm", "property": "Bader charges", "method": {"name": "r²SCAN, with Bader's analysis of the density", "program": "our DFT code", "known_error": "In our tests on over 100 crystals, our DFT code's and VASP's mean charges of an element differed by 0.01 e in the median, and by about 0.3 e at most, in perchlorates, where our DFT code's match a calculation with all the electrons."}, "notes": ["Sites are numbered by element in the order of the structure's list, and are given only where an element's atoms differ by 0.05 e or more.", "A Bader charge is not an oxidation state: in a salt it's usually smaller, and in an alloy it also counts how the atoms share the space.", "Our own script averages the atoms' charges, and gives any maximum of the density on a bond between two like atoms of a non-metal or metalloid to those atoms.", "Electrons between the atoms, as in an electride, count as an atom's unless the density has a maximum there."], "values": {"mean_charges_e": {"Ti": 1.35, "Rh": -1.62, "Si": -0.81}, "charges_of_unlike_sites_e": {"Si1": -1.27, "Si2": -0.58}, "mean_basin_volumes_Å3": {"Ti": 10.7, "Rh": 19.9, "Si": 17.1}}, "structure": {"cell": {"a": 3.674, "b": 9.287, "c": 12.094}, "sites": [["Ti", "4c", 0, 0.0153, 0.25], ["Ti", "8f", 0, 0.2933, 0.1015], ["Rh", "4a", 0, 0, 0], ["Si", "4c", 0, 0.7413, 0.25], ["Si", "8f", 0, 0.4154, 0.5994]], "relaxed_in": "r²SCAN", "starting_structure": "a calculated one from the Alexandria database"}, "ground_state": {"method": "r²SCAN", "program": "our DFT code", "energy_above_hull_meV_per_atom": 51, "magnetic_order": "none"}, "run_times": {"this_property": ["Our DFT code, r²SCAN single point with Bader charges (14 atoms, 480 k-points): 15 s on 16 vCPUs (AMD EPYC)."]}}